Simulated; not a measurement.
{"formula": "Na2PHS4", "space_group": "Pmn2_1", "property": "relaxed structure and formation energy", "method": {"name": "r²SCAN+rVV10", "program": "dft"}, "notes": ["The hull is built from a list of measured and predicted phases of these elements, in the same method. Most of those were relaxed by a learned potential and then loosely by DFT, which in a few left the potential's cell as it was.", "A label such as S1 counts that element's sites, in the structure's order.", "The formation energy is relative to bcc Na, black P (measured enthalpies usually start from red P or else from white P, which lies higher), H₂ molecules and orthorhombic S₈.", "Our list of phases has no other structure of this formula, so none was compared.", "The gap in r²SCAN+rVV10 is typically 20 to 30% too narrow, by our tests."], "caution": "Some of these results are doubtful; see the notes after them.", "structure": {"cell": {"a": 10.594, "b": 5.997, "c": 5.734}, "sites": [["Na", "4b", 0.252, 0.2552, 0], ["P", "2a", 0, 0.6192, 0.0591], ["H", "2a", 0, 0.3729, 0.4471], ["S", "2a", 0, 0.3041, 0.9448], ["S", "2a", 0, 0.5961, 0.437], ["S", "4b", 0.1674, 0.774, 0.9927]], "relaxed_in": "r²SCAN+rVV10", "before_relaxation": {"source": "a calculated one from the Alexandria database", "space_group": "Pmn2_1", "cell": {"a": 10.135, "b": 6.872, "c": 5.889}, "sites": [["Na", "4b", 0.2387, 0.2272, 0], ["P", "2a", 0, 0.6775, 0.0389], ["H", "2a", 0, 0.4434, 0.4047], ["S", "2a", 0, 0.4056, 0.9074], ["S", "2a", 0, 0.6391, 0.4086], ["S", "4b", 0.1722, 0.8198, 0.978]]}}, "values": {"formation_energy_eV_per_atom": -0.729, "energy_above_hull_meV_per_atom": 62, "cohesive_energy_eV_per_atom": 3.29, "band_gap_eV": 2.49, "gap_is_direct": false, "least_direct_gap_eV": 2.91, "density_g_per_cm3": 1.88, "volume_Å3_per_atom": 22.77, "magnetic_order": "none", "dimensions_of_bonding": 3, "is_polar": true, "nearest_neighbours_Å": {"H–S": 1.34, "P–S": 2.0, "Na–S": 2.7}, "neighbours": {"Na": "6 S at 2.70 to 3.24 Å", "P": "4 S (1 at 2.00, 2 at 2.04 and 1 at 2.17 Å)", "H": "1 S at 1.34 Å", "S1": "1 P at 2.00 Å and 2 Na at 2.70 Å", "S2": "1 H at 1.34 Å, 1 P at 2.17 Å and 2 Na at 2.80 Å", "S3": "1 P at 2.04 Å and 4 Na at 2.96 to 3.24 Å"}, "shortest_distances_of_other_pairs_Å": {"Na–P": 3.47}, "lowest_mixture_of_other_formulas": [{"formula": "Na4P2S6", "space_group": "C2/m", "share_of_atoms": 0.75, "formation_energy_eV_per_atom": -1.01, "structure_is_from": "the Materials Project"}, {"formula": "H2S", "space_group": "Pbcm", "share_of_atoms": 0.188, "formation_energy_eV_per_atom": -0.175, "structure_is_from": "the Materials Project"}, {"formula": "S", "share_of_atoms": 0.062}], "energy_above_that_mixture_meV_per_atom": 62}, "notes_on_the_results": {"notes": ["DFT reaches this structure both by itself and after a learned potential has taken the relaxation's first steps. No distortion of lower symmetry was looked for, except any that an order of spins or orbitals brings, so the crystal may be unstable against one.", "The crystal's relaxation moved far from the starting structure.", "Through its 6 S, Na shares edges with 4 Na and 2 P, and corners with 6 Na (Na–S–Na 140 to 162°) and 2 P. Through its 4 S, P shares edges with 4 Na, and corners with 4 Na.", "No moments survive from a start with parallel spins.", "The band gap is indirect, from the zone-boundary point k = (0, 0.5, 0) to a point near k = (0, 0, 0.47). The least direct gap lies at a point near k = (0, 0, 0.47). Here k is in the reciprocal axes of the conventional cell."], "on_the_method": {"known_error": "On compounds with a large volume per atom in our tests, it missed measured formation enthalpies by 0.06 eV per atom and volumes by 1.7% on average. Its competing phases and elements may have used any of our builds. Put on one zero, their energies agreed within 0.13 meV per atom in nine of ten, but about one magnetic run in fifty ended in another state."}}, "run_times": {"relaxation_and_ground_state": ["The learned potential PET-MAD, first guess at the structure, which DFT may not use (16 atoms): 13 s on 4 vCPUs (Intel Xeon).", "r²SCAN+rVV10 single point, 2 runs (16 atoms, 24 k-points, spin-polarised): 17 to 35 s each on 4 vCPUs (Intel Xeon).", "r²SCAN+rVV10 single point (16 atoms, 120 k-points): 5 s on 16 vCPUs (AMD EPYC).", "r²SCAN+rVV10 relaxation (16 atoms, 24 k-points, 8 steps): 12 s on 16 vCPUs (Intel Xeon).", "r²SCAN+rVV10 relaxation, 2 runs (16 atoms, 18 k-points): 10 s (2 steps) and 17 s (8 steps) on 4 vCPUs (Intel Xeon).", "r²SCAN+rVV10 single point with band energies, 2 runs (16 atoms, 36 k-points): 5 s (bands at 66 k-points) and 6 s (bands at 26 k-points) on 16 vCPUs.", "r²SCAN+rVV10 single point with band energies, 2 runs (16 atoms, 36 k-points): 22 s (bands at 7 k-points) and 24 s (bands at 14 k-points) on 4 vCPUs (Intel Xeon).", "Together these used 17 vCPU-minutes."]}}